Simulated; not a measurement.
{"formula": "Ba5Gd8Co4O21", "space_group": "I4/m", "property": "effective masses", "method": {"name": "r²SCAN+U without spin–orbit coupling or phonons, as the bare bands' conductivity masses, averaged over each edge's carriers at 300 K", "program": "The DFT code and BoltzTraP2 26.3.1"}, "notes": ["A carrier's mass is the harmonic mean over directions.", "The distance to the next band is the least at one k-point, among the states within 0.1 eV of the edge.", "Spin–orbit coupling on its heavy atoms can change the masses markedly.", "The moments are held in their order, which a real crystal may have lost at 300 K. Another order, even of nearly the same energy, can halve or double a heavy mass.", "These masses can depend strongly on the U, and with the same U two codes differed by a quarter in one of our tests. Real carriers in such a crystal may hop as small polarons, which are left out.", "The remaining notes are on the crystal's structure and ground state.", "In our tests on oxides, the gap in r²SCAN with a U missed measured ones by 0.5 eV on average, and was about as often too wide as too narrow.", "r²SCAN+U can choose the wrong magnetic order, or give one to a crystal that really has none."], "caution": "Some of these results are doubtful; see the notes after them.", "values": {"electron_mass_mₑ": 2.7, "electron_masses_by_direction_mₑ": {"in the ab plane": 3.3, "along c": 1.9}, "electron_density_of_states_mass_mₑ": 2.2, "effective_density_of_conduction_states_at_300_K_per_cm3": 8.1e+19, "distance_to_the_next_conduction_band_of_its_spin_eV": 0.04, "hole_mass_mₑ": 10, "hole_masses_by_direction_mₑ": {"in the ab plane": 45, "along c": 4.0}, "hole_density_of_states_mass_mₑ": 9.0, "effective_density_of_valence_states_at_300_K_per_cm3": 6.8e+20, "distance_to_the_next_valence_band_of_its_spin_eV": 0.0}, "structure": {"cell": {"a": 13.887, "c": 5.772}, "sites": [["Ba", "2a", 0, 0, 0], ["Ba", "8h", 0.138, 0.4647, 0], ["Gd", "8h", 0.1663, 0.7515, 0], ["Gd", "8h", 0.3565, 0.589, 0], ["Co", "8h", 0.0412, 0.25, 0], ["O", "2b", 0, 0, 0.5], ["O", "8h", 0.036, 0.6278, 0], ["O", "16i", 0.0467, 0.8207, 0.2478], ["O", "16i", 0.1464, 0.2597, 0.2436]], "relaxed_in": "r²SCAN+U (U = 2.3 eV on Co)", "starting_structure": "a measured one from the Crystallography Open Database"}, "ground_state": {"method": "r²SCAN+U", "program": "dft", "energy_above_hull_meV_per_atom": 0, "magnetic_order": "antiferromagnetic"}, "notes_on_the_results": {"notes": ["HSE06 puts a band edge in another valley, so the masses may differ from these.", "The magnetic cell is twice as large as the crystal's primitive cell. That folds the bands, so the next band can be the same one, brought from another wavevector.", "The interpolation failed our checks on a uniform k-mesh of 63 points, so these masses are from one of 126, with any finer points near the band edges."], "on_the_method": {"known_error": "We have no test on magnets or on bands as narrow as its holes', whose masses depend strongly on the functional and the U, and whose real carriers often hop as small polarons."}}, "run_times": {"this_property": ["r²SCAN+U single point with band energies, 23 runs (76 atoms, 40 k-points, spin-polarised): from 79 s (bands at 3 k-points) to 12 min (bands at 108 k-points) on 16 vCPUs (AMD EPYC), summing to 2.5 h.", "BoltzTraP2, band interpolation and Boltzmann transport, 2 runs (76 atoms, 36 bands): 9 s (117 irreducible k-points) and 26 s (558 irreducible k-points) on 4 vCPUs.", "Together these used 39 vCPU-hours."]}}